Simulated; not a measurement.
{"property": "hyperfine couplings of a paramagnetic defect, as ESR and ENDOR would see them", "host": "monoclinic ZrO₂", "formula": "ZrO2", "defect": "Ag on a site of Zr", "symbol": "Ag_Zr", "charge": 0, "spin_S": "1/2", "method": "Every coupling is calculated by DFT, and not measured, in the plane-wave PAW program VASP 6.6.1 (a patched build), with the tensors as in Szász, Hornos, Marsman and Gali (Phys. Rev. B 88, 075202). Each is under its method's name: the screened hybrid HSE06; DD-PBE0, an unscreened hybrid with a share of 1/ε∞ = 0.206 of exact exchange (with ε∞ from r²SCAN in our DFT code); the meta-GGA r²SCAN; or the GGA PBEsol. With less exact exchange a trapped carrier tends to spread further. The cell has 144 sites, on r²SCAN's lattice from our DFT code, with the Γ point alone, a cutoff of 400 eV and the PAW files Ag_sv_GW, O and Zr_sv_GW. The starting structure and the spin came from an earlier search over sites, shapes and spins, in r²SCAN and HSE06 in our DFT code. HSE06 relaxed it at that spin, aiming at forces under 0.05 eV/Å. Each method was then made self-consistent at that one structure and spin, from HSE06's orbitals. The contact term includes VASP's perturbative term for the core's polarisation at Ag and O, which VASP finds with a GGA's potential in every method. It leaves out the frozen core's polarisation at Zr. The calculation is scalar-relativistic, with no spin–orbit coupling, and so has no g shift and no orbital term. It has no vibrations either. Nuclear spins, moments and abundances are from EasySpin's table, after Stone (IAEA INDC(NDS)-0658 and 0650).", "lab_check": "For nuclei other than transition-metal guests' own, the method passed its check against 73 measured couplings of 45 centres: HSE06's median error in a coupling's size was 7%, with 65 within 30%. DD-PBE0's was 7%, r²SCAN's 10% and PBEsol's 19%. HSE06's median error in 16 measured quadrupole couplings' sizes was 8%, and 58 of 71 centres had the point group of their source's model. Signs weren't checked, and many of the measured values were read from abstracts or from others' tables. Another 8 measured centres have no finished calculation.", "known_error": "In tests in HSE06 on a few centres, the largest coupling of the atom with the most spin changed by up to 7% in a cell twice as large (5 centres, in SiC, AlN, Si₃N₄ and HfO₂), by up to 3% with a higher cutoff and finer grids (9 centres), and by under 1% when relaxed further (10). In the first two of those tests, weaker couplings changed by up to 11% and 6%. All of those were at the Γ point. For five more centres in smaller cells of InGaZnO₄, In₂O₃ and ZnO, three of them at a mean-value point, the higher cutoff and finer grids changed none by over 4%. In narrower gaps the spin reaches further, and the errors are larger: for Se⁺ in Si, in PBEsol, 512 sites on a mesh changed the nearest Si's coupling by about 20%, and a weaker one by over a factor of two. Each PAW file was tested on a few small radicals or free ions, against all-electron X2C in PySCF in the same functional, with the coupling's operator by our own code. Each isotope below has VASP's error in a for the worst test with s-like spin, and for the worst with pure p or d spin, whose a comes from polarisation alone, where there was such a test. Those errors are percentages of the all-electron HSE06 value, and a positive one lies on the side away from zero. With p or d spin, much of r²SCAN's and PBEsol's difference from HSE06 in a is this error in the core's treatment, so b and the atoms' spins compare the functionals more fairly. The field gradients weren't tested in that way. Quadrupole couplings of B, Zn, Ga, Ge and In may be somewhat off. Searching 47 defects again, with three times the random moves, found a state that was over 0.1 eV lower at 5 of their 154 stable charges (3%), all in oxides.", "definitions": "Couplings are for H = S·A·I, with the state's whole spin S, and include the sign of the isotope's magnetic moment. The isotropic part a is the contact term. The axial part b is half of the dipolar principal value of largest size, so an axial tensor has a + 2b along its axis and a − b across it. At g = 2, 28.0 MHz splits a line by 1 mT. Vzz is the electric field gradient's principal value of largest size, and η is |Vxx − Vyy|/|Vzz|. In the methods other than HSE06, b and Vzz are from the principal values whose axes lie nearest to HSE06's. An atom's spin is the net spin, in electrons, of all the space that is nearer to it than to any other atom, so a vacancy's is shared among its neighbours. The parts by angular momentum are those within its PAW sphere, which misses much of a diffuse orbital and can take in some of a neighbour's. Places are in Å from the defect's middle. They and the axes are in the Cartesian frame of the primitive cell below. A small v is a vacancy.", "notes": ["The search met a lower state, at this charge or another, in which the host had rearranged further or another defect had formed. That state wasn't taken as a start.", "A small a of Zr is rough, and wasn't used in finding the point group. The couplings were calculated with VASP's fine grid doubled. "], "structure_in_HSE06": {"in_words": "One Ag lies 0.73 Å from a 7-fold site of Zr, with 4 O at 1.94 to 2.01 Å.", "atoms_as_element_x_y_z_spin": ["Ag 0.00 0.00 0.00 0.00", "O -0.87 -1.73 -0.05 0.01", "O -1.46 0.95 -0.94 0.02", "O 1.00 1.54 0.76 0.00", "O 1.37 -1.06 1.01 0.00", "O 1.97 -1.31 -1.79 0.02", "O 1.54 1.64 -1.96 0.00", "O -0.40 -0.68 -2.91 0.79"]}, "spin_on_all_atoms_by_element": {"HSE06": {"Ag": 0.0, "O": 1.03, "Zr": -0.03}, "DD-PBE0": {"Ag": 0.0, "O": 1.03, "Zr": -0.03}, "r²SCAN": {"Ag": 0.01, "O": 1.03, "Zr": -0.03}, "PBEsol": {"Ag": 0.01, "O": 1.02, "Zr": -0.03}}, "isotopes": {"¹⁰⁷Ag": {"I": "1/2", "γ/2π_MHz/T": -1.731, "natural_abundance_percent": 51.839, "tests_on_radicals": {"with pure d spin": {"all_electron_a_in_HSE06_MHz": 108, "VASP's_error_percent": {"HSE06": 2}}, "with s-like spin": {"all_electron_a_in_HSE06_MHz": -1759, "VASP's_error_percent": {"HSE06": 1, "r²SCAN": 1, "PBEsol": 0}}, "VASP's_error_in_b_in_HSE06_percent": 1}}, "¹⁷O": {"I": "5/2", "γ/2π_MHz/T": -5.774, "Q_barn": -0.0256, "natural_abundance_percent": 0.038, "tests_on_radicals": {"with s-like spin": {"all_electron_a_in_HSE06_MHz": -275, "VASP's_error_percent": {"HSE06": 3, "r²SCAN": 15, "PBEsol": 6}}, "with pure p spin": {"all_electron_a_in_HSE06_MHz": -58.8, "VASP's_error_percent": {"HSE06": 5, "r²SCAN": 69, "PBEsol": 19}}, "VASP's_error_in_b_in_HSE06_percent": 2}}, "⁹¹Zr": {"I": "5/2", "γ/2π_MHz/T": -3.975, "Q_barn": -0.176, "natural_abundance_percent": 11.22, "tests_on_radicals": {"with pure d spin": {"all_electron_a_in_HSE06_MHz": 241, "VASP's_error_percent": {"HSE06": 16, "r²SCAN": 58}}, "with s-like spin": {"all_electron_a_in_HSE06_MHz": -255, "VASP's_error_percent": {"HSE06": -12, "r²SCAN": -9, "PBEsol": -10}}, "VASP's_error_in_b_in_HSE06_percent": 0}}}, "about_the_shells": "No symmetry was imposed on the runs. The approximate point group has those of the crystal's operations that keep the nearby atoms within 0.07 Å (0.2 Å in a flexible network, if its bonds match), and the main spins and their couplings within 15%, in HSE06 or on a mesh if one was run. Spins and tensors are averaged over it, since the supercell and its k-point often have less symmetry than the defect. Where they split like nuclei by more than that, the group found is too low. A shell is the nuclei of one element that lie about as far from the defect's middle and whose principal values match within about 5% of the largest, by symmetry or by chance. Its values are their mean, and its place, neighbours and axis are those of one of them. Only the defect's own atoms, those with the most spin and the most strongly coupled are given, and none that lies nearly as close to the defect's image in the next cell. The values are for one frozen structure, whose spin can be gathered on fewer atoms than ESR finds. A real centre that hops or tunnels between like distortions shows their average, and one on another of the host's sites may differ.", "approximate_point_group": "C1", "shells": [{"nucleus": "¹⁰⁷Ag", "count": 1, "role": "the defect's own", "place_Å": "0.00 0.00 0.00", "from_the_nearest_atom_with_the_most_spin_Å": 3.02, "neighbours": "4 O at 1.94 to 2.01 Å", "spin_on_each_atom": {"HSE06": 0.003, "DD-PBE0": 0.004, "r²SCAN": 0.006, "PBEsol": 0.008}, "spin_in_its_sphere_in_HSE06": {"d": 0.004}, "isotropic_a_MHz": {"HSE06": 2.32, "DD-PBE0": 1.96, "r²SCAN": 0.95, "PBEsol": -1.43}, "core's_part_of_a_in_HSE06_MHz": 0.19, "axial_b_MHz": {"HSE06": -0.44, "DD-PBE0": -0.45, "r²SCAN": -0.48, "PBEsol": -0.56}, "principal_values_in_HSE06_MHz": [2.9, 2.62, 1.43], "axis_of_b_in_HSE06": "-0.23 0.11 0.97"}, {"nucleus": "¹⁷O", "count": 1, "role": "the one with the most spin in HSE06", "place_Å": "-0.40 -0.68 -2.91", "neighbours": "2 Zr at 2.08 to 2.12 Å and 1 O at 2.36 Å", "spin_on_each_atom": {"HSE06": 0.787, "DD-PBE0": 0.767, "r²SCAN": 0.73, "PBEsol": 0.626}, "spin_in_its_sphere_in_HSE06": {"s": 0.011, "p": 0.643}, "isotropic_a_MHz": {"HSE06": -44.3, "DD-PBE0": -40.1, "r²SCAN": -87.4, "PBEsol": -24.1}, "core's_part_of_a_in_HSE06_MHz": 102, "axial_b_MHz": {"HSE06": -119, "DD-PBE0": -116, "r²SCAN": -111, "PBEsol": -93.2}, "principal_values_in_HSE06_MHz": [-282, 75.6, 73.4], "axis_of_b_in_HSE06": "0.20 0.18 0.96", "quadrupole_coupling_eQVzz/h_MHz": {"HSE06": -13.3, "DD-PBE0": -12.9, "r²SCAN": -12.1, "PBEsol": -9.85}, "η_in_HSE06": 0.26}, {"nucleus": "¹⁷O", "count": 1, "place_Å": "-0.08 -1.51 -5.11", "from_the_nearest_atom_with_the_most_spin_Å": 2.36, "neighbours": "3 Zr at 2.08 to 2.18 Å and 1 O at 2.36 Å", "spin_on_each_atom": {"HSE06": 0.176, "DD-PBE0": 0.188, "r²SCAN": 0.201, "PBEsol": 0.237}, "spin_in_its_sphere_in_HSE06": {"s": 0.006, "p": 0.154}, "isotropic_a_MHz": {"HSE06": -35.8, "DD-PBE0": -34.0, "r²SCAN": -44.1, "PBEsol": -25.3}, "core's_part_of_a_in_HSE06_MHz": 25.2, "axial_b_MHz": {"HSE06": -29.6, "DD-PBE0": -31.2, "r²SCAN": -33.0, "PBEsol": -36.8}, "principal_values_in_HSE06_MHz": [-95.0, -6.49, -5.78], "axis_of_b_in_HSE06": "-0.29 0.48 0.83", "quadrupole_coupling_eQVzz/h_MHz": {"HSE06": -2.36, "DD-PBE0": -2.6, "r²SCAN": -2.87, "PBEsol": -3.46}, "η_in_HSE06": 0.38}, {"nucleus": "⁹¹Zr", "count": 1, "place_Å": "0.85 -2.31 -3.30", "from_the_nearest_atom_with_the_most_spin_Å": 2.08, "neighbours": "7 O at 2.08 to 2.18 Å", "spin_on_each_atom": {"HSE06": -0.019, "DD-PBE0": -0.018, "r²SCAN": -0.019, "PBEsol": -0.016}, "spin_in_its_sphere_in_HSE06": {"s": -0.003, "p": -0.001, "d": -0.014}, "isotropic_a_MHz": {"HSE06": 13.7, "DD-PBE0": 12.8, "r²SCAN": 13.2, "PBEsol": 11.5}, "axial_b_MHz": {"HSE06": -0.49, "DD-PBE0": -0.47, "r²SCAN": -0.52, "PBEsol": -0.4}, "principal_values_in_HSE06_MHz": [14.5, 13.8, 12.7], "axis_of_b_in_HSE06": "0.77 0.64 -0.04", "quadrupole_coupling_eQVzz/h_MHz": {"HSE06": -41.5, "DD-PBE0": -41.2, "r²SCAN": -40.7, "PBEsol": -39.6}, "η_in_HSE06": 0.08}, {"nucleus": "¹⁷O", "count": 1, "place_Å": "-1.46 0.95 -0.94", "from_the_nearest_atom_with_the_most_spin_Å": 2.77, "neighbours": "1 Ag at 1.98 Å and 2 Zr at 2.10 to 2.15 Å", "spin_on_each_atom": {"HSE06": 0.021, "DD-PBE0": 0.022, "r²SCAN": 0.025, "PBEsol": 0.028}, "spin_in_its_sphere_in_HSE06": {"s": 0.001, "p": 0.019}, "isotropic_a_MHz": {"HSE06": -6.55, "DD-PBE0": -6.3, "r²SCAN": -7.49, "PBEsol": -5.21}, "core's_part_of_a_in_HSE06_MHz": 3.09, "axial_b_MHz": {"HSE06": -3.85, "DD-PBE0": -3.96, "r²SCAN": -4.4, "PBEsol": -4.67}, "principal_values_in_HSE06_MHz": [-14.2, -2.81, -2.59], "axis_of_b_in_HSE06": "-0.58 0.62 0.53", "quadrupole_coupling_eQVzz/h_MHz": {"HSE06": -7.07, "DD-PBE0": -7.01, "r²SCAN": -6.78, "PBEsol": -6.62}, "η_in_HSE06": 0.37}, {"nucleus": "⁹¹Zr", "count": 1, "place_Å": "-2.22 0.41 -2.88", "from_the_nearest_atom_with_the_most_spin_Å": 2.12, "neighbours": "7 O at 2.05 to 2.29 Å", "spin_on_each_atom": {"HSE06": -0.008, "DD-PBE0": -0.008, "r²SCAN": -0.009, "PBEsol": -0.007}, "spin_in_its_sphere_in_HSE06": {"s": -0.002, "p": -0.001, "d": -0.008}, "isotropic_a_MHz": {"HSE06": 12.0, "DD-PBE0": 10.8, "r²SCAN": 11.1, "PBEsol": 8.93}, "axial_b_MHz": {"HSE06": 0.65, "DD-PBE0": 0.6, "r²SCAN": 0.57, "PBEsol": 0.41}, "principal_values_in_HSE06_MHz": [13.3, 11.8, 10.8], "axis_of_b_in_HSE06": "0.74 -0.59 0.34", "quadrupole_coupling_eQVzz/h_MHz": {"HSE06": -17.3, "DD-PBE0": -17.4, "r²SCAN": -17.3, "PBEsol": -17.6}, "η_in_HSE06": 0.7}, {"nucleus": "¹⁷O", "count": 1, "place_Å": "1.97 -1.31 -1.79", "from_the_nearest_atom_with_the_most_spin_Å": 2.7, "neighbours": "3 Zr at 2.08 to 2.18 Å", "spin_on_each_atom": {"HSE06": 0.022, "DD-PBE0": 0.024, "r²SCAN": 0.029, "PBEsol": 0.036}, "spin_in_its_sphere_in_HSE06": {"s": 0.001, "p": 0.021}, "isotropic_a_MHz": {"HSE06": -4.12, "DD-PBE0": -3.8, "r²SCAN": -5.0, "PBEsol": -2.42}, "core's_part_of_a_in_HSE06_MHz": 3.38, "axial_b_MHz": {"HSE06": -4.25, "DD-PBE0": -4.42, "r²SCAN": -5.12, "PBEsol": -5.76}, "principal_values_in_HSE06_MHz": [-12.6, 0.28, -0.03], "axis_of_b_in_HSE06": "0.98 -0.20 0.09", "quadrupole_coupling_eQVzz/h_MHz": {"HSE06": 1.02, "DD-PBE0": 0.99, "r²SCAN": 0.93, "PBEsol": 0.92}, "η_in_HSE06": 0.65}, {"nucleus": "⁹¹Zr", "count": 1, "place_Å": "-2.61 2.55 -0.21", "from_the_nearest_atom_with_the_most_spin_Å": 4.76, "neighbours": "7 O at 2.06 to 2.25 Å", "spin_on_each_atom": {"HSE06": 0.001, "DD-PBE0": 0.001, "r²SCAN": 0.002, "PBEsol": 0.002}, "spin_in_its_sphere_in_HSE06": {"d": 0.001}, "isotropic_a_MHz": {"HSE06": -3.33, "DD-PBE0": -3.49, "r²SCAN": -3.9, "PBEsol": -4.42}, "axial_b_MHz": {"HSE06": -0.6, "DD-PBE0": -0.62, "r²SCAN": -0.69, "PBEsol": -0.83}, "principal_values_in_HSE06_MHz": [-4.52, -2.77, -2.69], "axis_of_b_in_HSE06": "-0.58 0.77 0.26", "quadrupole_coupling_eQVzz/h_MHz": {"HSE06": -32.4, "DD-PBE0": -32.4, "r²SCAN": -32.0, "PBEsol": -31.9}, "η_in_HSE06": 0.19}], "agreement_between_methods": {"about": "Each is against HSE06. The overlap is 1 − Σ|s − s′|/Σ(|s| + |s′|) over all atoms, and is 1 where their spins are the same. The counts and the mean are over the shells above that have a principal value of 5 MHz or more in HSE06, and the mean is of the changes' sizes, in the principal value whose axis lies nearest to that of HSE06's largest. DD-PBE0 has nearly HSE06's share of exact exchange in this host, so their agreement is little test.", "DD-PBE0": {"overlap_of_the_atoms'_spins": 0.98, "shells_with_the_same_sign_of_a": "6 of 6", "same_strongest_shell": true, "mean_change_in_the_largest_principal_value_percent": 3}, "r²SCAN": {"overlap_of_the_atoms'_spins": 0.95, "shells_with_the_same_sign_of_a": "6 of 6", "same_strongest_shell": true, "mean_change_in_the_largest_principal_value_percent": 12}, "PBEsol": {"overlap_of_the_atoms'_spins": 0.85, "shells_with_the_same_sign_of_a": "6 of 6", "same_strongest_shell": true, "mean_change_in_the_largest_principal_value_percent": 14}}, "host_crystal": {"space_group": "P2_1/c", "primitive_cell_Å": ["5.1534 0.0000 -0.0098", "0.0000 5.2249 0.0000", "-0.8617 0.0000 5.2606"], "supercell_matrix": [[-1, -2, -1], [1, -2, 1], [-2, 1, 1]], "nearest_image_Å": 12.5}, "run_times": ["a rough start in PBEsol or PBEsol+U, an HSE06 relaxation, and the couplings in HSE06 and then in the three other methods, in VASP (144 atoms): 8,951 s on 16 vCPUs (AMD EPYC)."]}